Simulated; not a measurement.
{"series": "XPS shifts: perfect cells of amorphous In–Ga–Zn oxide (In:Ga:Zn = 1:4:1)", "what_changes": "the cell, or the atom", "about": "These values are gathered from the members' own records, and the series may have further members that aren't given here. A pair of members is compared in the methods that have both. The methods disagree on it if two put it in opposite orders, each by more than any stated margin, and it's otherwise too close to tell if one is within that margin. Signs are counted likewise. A percentage is null where the mean size is within the margin. Agreement between methods doesn't show that they're right.", "quantities": [{"quantity": "the binding energy of O 1s less In 3d's, less the same in crystalline In₂O₃, in eV", "methods_and_checks": ["Plane-wave PAW DFT in VASP 6.6.1, with the potentials In_d, Ga_d_GW, Zn, O and H, at 450 eV, in a periodic amorphous cell of about 72 metal atoms, made self-consistent at the one k-point (¼, ¼, ¼). Each run begins with a rough one in PBEsol, which in a charged cell gives a BRMIX warning, as it starts from neutral atoms. Every run is a single point at a structure that r²SCAN relaxed in our DFT code, in a cell that a learned potential had quenched. r²SCAN and LAK are meta-GGAs, and HSE06 is a screened hybrid. A shift is a core electron's binding energy, as XPS sees it, less its element's mean in the perfect cell. An initial-state shift has no hole, and is that of the depth of r²SCAN's 1s level, for the metals too. A shift with the hole comes from the cost in total energy of taking an electron from one atom's O 1s, In 3d, Ga 2p or Zn 2p shell and out of the cell, while the valence electrons relax, without spin, and the atoms and the other core electrons are held. That cost less the 1s level's depth is set against its mean over eight O, or two atoms of that metal, drawn at random from the perfect cell, and the difference is added to the initial-state shift. So a cell's drawn atoms of one element have the same mean shift in every method, and the methods' agreement on the metals is partly by construction. The crystals were relaxed in r²SCAN in VASP, and then run likewise. In, Ga and Zn count as bonded to O within 2.65, 2.35 and 2.5 Å, and to H within 2.45, 2.2 and 2.25, and H to O within 1.3. An initial-state shift can have the wrong sign beside a defect: in our first 450 or so defects, r²SCAN's hole added 0.4 to 1.0 eV at a hydroxyl, and took 0.3 to 1.0 eV from a metal with trapped electrons, 0.2 ± 0.1 from a hydride's metal and 0.1 ± 0.2 from an O beside a vacancy. Beside a charged defect that was alone, with no free carriers, the shifts would be roughly 0.2 eV higher for each positive charge and lower for each negative one, which can be 100% of them, and that isn't added. The few drawn atoms leave the zero of the shifts with a hole unsure by about 0.04 eV, or 8% of a shift of 0.5 eV. In five defects' cells, a cutoff of 600 eV or four k-points moved r²SCAN's shifts by at most 0.01 eV, or 2% of their mean size. Between gases, such shifts were within about 5% of those of PySCF with all electrons, though each metal had only two or three gases. No larger cell was tried, and no second code has repeated a film. Against hydroxyls' measured O 1s shifts in eight crystalline hydroxides and oxyhydroxides, r²SCAN's were 14% (0.16 eV) off on average, mostly too small, which passes our bar of 25%. LAK's and HSE06's were 12% off. In amorphous InGaZnO₄, ZnGa₂O₄ and ZnAl₂O₄, seven separations of O 1s from a metal's line, less the same in that metal's own oxide, were 92% (0.23 eV) off in r²SCAN, which misses that bar, though the sources themselves scatter by 0.1 to 0.3 eV. The shifts of metal–metal bonds in GaSe and InSe had the right sign and were 33% too small, but are too few for a test. No shift at a vacancy or a hydride was checked."], "members": [{"member": "cell 1", "r²SCAN": 0.25, "LAK": 0.29, "HSE06": 0.22}, {"member": "cell 2", "r²SCAN": 0.28, "LAK": 0.31, "HSE06": 0.28}, {"member": "cell 3", "r²SCAN": 0.21, "LAK": 0.25, "HSE06": 0.18}, {"member": "cell 4", "r²SCAN": 0.23, "LAK": 0.22, "HSE06": 0.18}, {"member": "cell 5", "r²SCAN": 0.12, "LAK": 0.11, "HSE06": 0.11}, {"member": "cell 6", "r²SCAN": 0.31, "LAK": 0.36, "HSE06": 0.26}, {"member": "cell 7", "r²SCAN": 0.31, "LAK": 0.28, "HSE06": 0.27}, {"member": "cell 8", "r²SCAN": 0.25, "LAK": 0.27, "HSE06": 0.22}], "agreement": {"margin": 0.05, "all methods": {"on_each_member's_sign": {"agree": 8, "disagree": 0}, "on_each_pair's_order": {"agree": 11, "disagree": 0, "too_close_to_tell": 17}}, "LAK against r²SCAN": {"on_each_member's_sign": {"agree": 8, "disagree": 0}, "on_each_pair's_order": {"agree": 13, "disagree": 0, "too_close_to_tell": 15}, "mean_difference": 0.0163, "mean_absolute_difference_as_percent_of_the_mean_size": 11.7, "mean_absolute_difference_in_changes_between_members_as_percent_of_their_mean_size": 49.0}, "HSE06 against r²SCAN": {"on_each_member's_sign": {"agree": 8, "disagree": 0}, "on_each_pair's_order": {"agree": 12, "disagree": 0, "too_close_to_tell": 16}, "mean_difference": -0.03, "mean_absolute_difference_as_percent_of_the_mean_size": 12.2, "mean_absolute_difference_in_changes_between_members_as_percent_of_their_mean_size": 29.3}}}, {"quantity": "the binding energy of O 1s less Ga 2p's, less the same in crystalline β-Ga₂O₃, in eV", "methods_and_checks": ["Plane-wave PAW DFT in VASP 6.6.1, with the potentials In_d, Ga_d_GW, Zn, O and H, at 450 eV, in a periodic amorphous cell of about 72 metal atoms, made self-consistent at the one k-point (¼, ¼, ¼). Each run begins with a rough one in PBEsol, which in a charged cell gives a BRMIX warning, as it starts from neutral atoms. Every run is a single point at a structure that r²SCAN relaxed in our DFT code, in a cell that a learned potential had quenched. r²SCAN and LAK are meta-GGAs, and HSE06 is a screened hybrid. A shift is a core electron's binding energy, as XPS sees it, less its element's mean in the perfect cell. An initial-state shift has no hole, and is that of the depth of r²SCAN's 1s level, for the metals too. A shift with the hole comes from the cost in total energy of taking an electron from one atom's O 1s, In 3d, Ga 2p or Zn 2p shell and out of the cell, while the valence electrons relax, without spin, and the atoms and the other core electrons are held. That cost less the 1s level's depth is set against its mean over eight O, or two atoms of that metal, drawn at random from the perfect cell, and the difference is added to the initial-state shift. So a cell's drawn atoms of one element have the same mean shift in every method, and the methods' agreement on the metals is partly by construction. The crystals were relaxed in r²SCAN in VASP, and then run likewise. In, Ga and Zn count as bonded to O within 2.65, 2.35 and 2.5 Å, and to H within 2.45, 2.2 and 2.25, and H to O within 1.3. An initial-state shift can have the wrong sign beside a defect: in our first 450 or so defects, r²SCAN's hole added 0.4 to 1.0 eV at a hydroxyl, and took 0.3 to 1.0 eV from a metal with trapped electrons, 0.2 ± 0.1 from a hydride's metal and 0.1 ± 0.2 from an O beside a vacancy. Beside a charged defect that was alone, with no free carriers, the shifts would be roughly 0.2 eV higher for each positive charge and lower for each negative one, which can be 100% of them, and that isn't added. The few drawn atoms leave the zero of the shifts with a hole unsure by about 0.04 eV, or 8% of a shift of 0.5 eV. In five defects' cells, a cutoff of 600 eV or four k-points moved r²SCAN's shifts by at most 0.01 eV, or 2% of their mean size. Between gases, such shifts were within about 5% of those of PySCF with all electrons, though each metal had only two or three gases. No larger cell was tried, and no second code has repeated a film. Against hydroxyls' measured O 1s shifts in eight crystalline hydroxides and oxyhydroxides, r²SCAN's were 14% (0.16 eV) off on average, mostly too small, which passes our bar of 25%. LAK's and HSE06's were 12% off. In amorphous InGaZnO₄, ZnGa₂O₄ and ZnAl₂O₄, seven separations of O 1s from a metal's line, less the same in that metal's own oxide, were 92% (0.23 eV) off in r²SCAN, which misses that bar, though the sources themselves scatter by 0.1 to 0.3 eV. The shifts of metal–metal bonds in GaSe and InSe had the right sign and were 33% too small, but are too few for a test. No shift at a vacancy or a hydride was checked."], "members": [{"member": "cell 1", "r²SCAN": -0.14, "LAK": -0.1, "HSE06": -0.12}, {"member": "cell 2", "r²SCAN": -0.16, "LAK": -0.13, "HSE06": -0.15}, {"member": "cell 3", "r²SCAN": -0.13, "LAK": -0.09, "HSE06": -0.14}, {"member": "cell 4", "r²SCAN": -0.22, "LAK": -0.21, "HSE06": -0.24}, {"member": "cell 5", "r²SCAN": -0.25, "LAK": -0.23, "HSE06": -0.27}, {"member": "cell 6", "r²SCAN": -0.11, "LAK": -0.07, "HSE06": -0.12}, {"member": "cell 7", "r²SCAN": -0.19, "LAK": -0.18, "HSE06": -0.19}, {"member": "cell 8", "r²SCAN": -0.18, "LAK": -0.18, "HSE06": -0.18}], "agreement": {"margin": 0.05, "all methods": {"on_each_member's_sign": {"agree": 8, "disagree": 0}, "on_each_pair's_order": {"agree": 10, "disagree": 0, "too_close_to_tell": 18}}, "LAK against r²SCAN": {"on_each_member's_sign": {"agree": 8, "disagree": 0}, "on_each_pair's_order": {"agree": 11, "disagree": 0, "too_close_to_tell": 17}, "mean_difference": 0.0238, "mean_absolute_difference_as_percent_of_the_mean_size": 13.8, "mean_absolute_difference_in_changes_between_members_as_percent_of_their_mean_size": 33.1}, "HSE06 against r²SCAN": {"on_each_member's_sign": {"agree": 8, "disagree": 0}, "on_each_pair's_order": {"agree": 12, "disagree": 0, "too_close_to_tell": 16}, "mean_difference": -0.00375, "mean_absolute_difference_as_percent_of_the_mean_size": 6.5, "mean_absolute_difference_in_changes_between_members_as_percent_of_their_mean_size": 29.4}}}, {"quantity": "the binding energy of O 1s less Zn 2p's, less the same in crystalline ZnO, in eV", "methods_and_checks": ["Plane-wave PAW DFT in VASP 6.6.1, with the potentials In_d, Ga_d_GW, Zn, O and H, at 450 eV, in a periodic amorphous cell of about 72 metal atoms, made self-consistent at the one k-point (¼, ¼, ¼). Each run begins with a rough one in PBEsol, which in a charged cell gives a BRMIX warning, as it starts from neutral atoms. Every run is a single point at a structure that r²SCAN relaxed in our DFT code, in a cell that a learned potential had quenched. r²SCAN and LAK are meta-GGAs, and HSE06 is a screened hybrid. A shift is a core electron's binding energy, as XPS sees it, less its element's mean in the perfect cell. An initial-state shift has no hole, and is that of the depth of r²SCAN's 1s level, for the metals too. A shift with the hole comes from the cost in total energy of taking an electron from one atom's O 1s, In 3d, Ga 2p or Zn 2p shell and out of the cell, while the valence electrons relax, without spin, and the atoms and the other core electrons are held. That cost less the 1s level's depth is set against its mean over eight O, or two atoms of that metal, drawn at random from the perfect cell, and the difference is added to the initial-state shift. So a cell's drawn atoms of one element have the same mean shift in every method, and the methods' agreement on the metals is partly by construction. The crystals were relaxed in r²SCAN in VASP, and then run likewise. In, Ga and Zn count as bonded to O within 2.65, 2.35 and 2.5 Å, and to H within 2.45, 2.2 and 2.25, and H to O within 1.3. An initial-state shift can have the wrong sign beside a defect: in our first 450 or so defects, r²SCAN's hole added 0.4 to 1.0 eV at a hydroxyl, and took 0.3 to 1.0 eV from a metal with trapped electrons, 0.2 ± 0.1 from a hydride's metal and 0.1 ± 0.2 from an O beside a vacancy. Beside a charged defect that was alone, with no free carriers, the shifts would be roughly 0.2 eV higher for each positive charge and lower for each negative one, which can be 100% of them, and that isn't added. The few drawn atoms leave the zero of the shifts with a hole unsure by about 0.04 eV, or 8% of a shift of 0.5 eV. In five defects' cells, a cutoff of 600 eV or four k-points moved r²SCAN's shifts by at most 0.01 eV, or 2% of their mean size. Between gases, such shifts were within about 5% of those of PySCF with all electrons, though each metal had only two or three gases. No larger cell was tried, and no second code has repeated a film. Against hydroxyls' measured O 1s shifts in eight crystalline hydroxides and oxyhydroxides, r²SCAN's were 14% (0.16 eV) off on average, mostly too small, which passes our bar of 25%. LAK's and HSE06's were 12% off. In amorphous InGaZnO₄, ZnGa₂O₄ and ZnAl₂O₄, seven separations of O 1s from a metal's line, less the same in that metal's own oxide, were 92% (0.23 eV) off in r²SCAN, which misses that bar, though the sources themselves scatter by 0.1 to 0.3 eV. The shifts of metal–metal bonds in GaSe and InSe had the right sign and were 33% too small, but are too few for a test. No shift at a vacancy or a hydride was checked."], "members": [{"member": "cell 1", "r²SCAN": -0.33, "LAK": -0.35, "HSE06": -0.31}, {"member": "cell 2", "r²SCAN": -0.11, "LAK": -0.09, "HSE06": -0.07}, {"member": "cell 3", "r²SCAN": -0.22, "LAK": -0.2, "HSE06": -0.18}, {"member": "cell 4", "r²SCAN": -0.28, "LAK": -0.25, "HSE06": -0.25}, {"member": "cell 5", "r²SCAN": -0.21, "LAK": -0.2, "HSE06": -0.14}, {"member": "cell 6", "r²SCAN": -0.1, "LAK": -0.05, "HSE06": -0.08}, {"member": "cell 7", "r²SCAN": -0.03, "LAK": 0.0, "HSE06": 0.01}, {"member": "cell 8", "r²SCAN": -0.16, "LAK": -0.11, "HSE06": -0.1}], "agreement": {"margin": 0.05, "all methods": {"on_each_member's_sign": {"agree": 6, "disagree": 0, "too_close_to_tell": 2}, "on_each_pair's_order": {"agree": 19, "disagree": 0, "too_close_to_tell": 9}}, "LAK against r²SCAN": {"on_each_member's_sign": {"agree": 6, "disagree": 0, "too_close_to_tell": 2}, "on_each_pair's_order": {"agree": 20, "disagree": 0, "too_close_to_tell": 8}, "mean_difference": 0.0238, "mean_absolute_difference_as_percent_of_the_mean_size": 16.0, "mean_absolute_difference_in_changes_between_members_as_percent_of_their_mean_size": 21.6}, "HSE06 against r²SCAN": {"on_each_member's_sign": {"agree": 7, "disagree": 0, "too_close_to_tell": 1}, "on_each_pair's_order": {"agree": 22, "disagree": 0, "too_close_to_tell": 6}, "mean_difference": 0.04, "mean_absolute_difference_as_percent_of_the_mean_size": 22.2, "mean_absolute_difference_in_changes_between_members_as_percent_of_their_mean_size": 17.2}}}, {"quantity": "the Ga 2p shift of an atom drawn at random, with the hole, in eV", "methods_and_checks": ["Plane-wave PAW DFT in VASP 6.6.1, with the potentials In_d, Ga_d_GW, Zn, O and H, at 450 eV, in a periodic amorphous cell of about 72 metal atoms, made self-consistent at the one k-point (¼, ¼, ¼). Each run begins with a rough one in PBEsol, which in a charged cell gives a BRMIX warning, as it starts from neutral atoms. Every run is a single point at a structure that r²SCAN relaxed in our DFT code, in a cell that a learned potential had quenched. r²SCAN and LAK are meta-GGAs, and HSE06 is a screened hybrid. A shift is a core electron's binding energy, as XPS sees it, less its element's mean in the perfect cell. An initial-state shift has no hole, and is that of the depth of r²SCAN's 1s level, for the metals too. A shift with the hole comes from the cost in total energy of taking an electron from one atom's O 1s, In 3d, Ga 2p or Zn 2p shell and out of the cell, while the valence electrons relax, without spin, and the atoms and the other core electrons are held. That cost less the 1s level's depth is set against its mean over eight O, or two atoms of that metal, drawn at random from the perfect cell, and the difference is added to the initial-state shift. So a cell's drawn atoms of one element have the same mean shift in every method, and the methods' agreement on the metals is partly by construction. The crystals were relaxed in r²SCAN in VASP, and then run likewise. In, Ga and Zn count as bonded to O within 2.65, 2.35 and 2.5 Å, and to H within 2.45, 2.2 and 2.25, and H to O within 1.3. An initial-state shift can have the wrong sign beside a defect: in our first 450 or so defects, r²SCAN's hole added 0.4 to 1.0 eV at a hydroxyl, and took 0.3 to 1.0 eV from a metal with trapped electrons, 0.2 ± 0.1 from a hydride's metal and 0.1 ± 0.2 from an O beside a vacancy. Beside a charged defect that was alone, with no free carriers, the shifts would be roughly 0.2 eV higher for each positive charge and lower for each negative one, which can be 100% of them, and that isn't added. The few drawn atoms leave the zero of the shifts with a hole unsure by about 0.04 eV, or 8% of a shift of 0.5 eV. In five defects' cells, a cutoff of 600 eV or four k-points moved r²SCAN's shifts by at most 0.01 eV, or 2% of their mean size. Between gases, such shifts were within about 5% of those of PySCF with all electrons, though each metal had only two or three gases. No larger cell was tried, and no second code has repeated a film. Against hydroxyls' measured O 1s shifts in eight crystalline hydroxides and oxyhydroxides, r²SCAN's were 14% (0.16 eV) off on average, mostly too small, which passes our bar of 25%. LAK's and HSE06's were 12% off. In amorphous InGaZnO₄, ZnGa₂O₄ and ZnAl₂O₄, seven separations of O 1s from a metal's line, less the same in that metal's own oxide, were 92% (0.23 eV) off in r²SCAN, which misses that bar, though the sources themselves scatter by 0.1 to 0.3 eV. The shifts of metal–metal bonds in GaSe and InSe had the right sign and were 33% too small, but are too few for a test. No shift at a vacancy or a hydride was checked."], "members": [{"member": "cell 1, Ga 13 (6 O)", "r²SCAN": -0.27, "LAK": -0.23, "HSE06": -0.27}, {"member": "cell 1, Ga 52 (4 O)", "r²SCAN": -0.01, "LAK": -0.06, "HSE06": -0.01}, {"member": "cell 2, Ga 24 (4 O)", "r²SCAN": -0.02, "LAK": -0.01, "HSE06": -0.02}, {"member": "cell 2, Ga 42 (4 O)", "r²SCAN": 0.01, "LAK": 0.01, "HSE06": 0.02}, {"member": "cell 3, Ga 12 (4 O)", "r²SCAN": -0.03, "LAK": -0.03, "HSE06": -0.01}, {"member": "cell 3, Ga 31 (4 O)", "r²SCAN": -0.12, "LAK": -0.12, "HSE06": -0.14}, {"member": "cell 4, Ga 18 (5 O)", "r²SCAN": 0.17, "LAK": 0.18, "HSE06": 0.19}, {"member": "cell 4, Ga 58 (4 O)", "r²SCAN": -0.35, "LAK": -0.36, "HSE06": -0.37}, {"member": "cell 5, Ga 17 (4 O)", "r²SCAN": -0.04, "LAK": -0.06, "HSE06": -0.05}, {"member": "cell 5, Ga 22 (4 O)", "r²SCAN": 0.28, "LAK": 0.29, "HSE06": 0.28}, {"member": "cell 6, Ga 14 (4 O)", "r²SCAN": 0.21, "LAK": 0.22, "HSE06": 0.22}, {"member": "cell 6, Ga 42 (4 O)", "r²SCAN": -0.14, "LAK": -0.15, "HSE06": -0.16}, {"member": "cell 7, Ga 33 (5 O)", "r²SCAN": -0.14, "LAK": -0.15, "HSE06": -0.15}, {"member": "cell 7, Ga 40 (4 O)", "r²SCAN": 0.37, "LAK": 0.37, "HSE06": 0.38}, {"member": "cell 8, Ga 13 (4 O)", "r²SCAN": 0.08, "LAK": 0.04, "HSE06": 0.08}, {"member": "cell 8, Ga 22 (6 O)", "r²SCAN": -0.1, "LAK": -0.06, "HSE06": -0.1}], "agreement": {"margin": 0.05, "all methods": {"on_each_member's_sign": {"agree": 10, "disagree": 0, "too_close_to_tell": 6}, "on_each_pair's_order": {"agree": 97, "disagree": 0, "too_close_to_tell": 23}}, "LAK against r²SCAN": {"on_each_member's_sign": {"agree": 10, "disagree": 0, "too_close_to_tell": 6}, "on_each_pair's_order": {"agree": 97, "disagree": 0, "too_close_to_tell": 23}, "mean_difference": -0.00125, "mean_absolute_difference_as_percent_of_the_mean_size": 11.1, "mean_absolute_difference_in_changes_between_members_as_percent_of_their_mean_size": 11.8}, "HSE06 against r²SCAN": {"on_each_member's_sign": {"agree": 11, "disagree": 0, "too_close_to_tell": 5}, "on_each_pair's_order": {"agree": 102, "disagree": 0, "too_close_to_tell": 18}, "mean_difference": -0.000625, "mean_absolute_difference_as_percent_of_the_mean_size": 6.4, "mean_absolute_difference_in_changes_between_members_as_percent_of_their_mean_size": 6.6}}}, {"quantity": "the In 3d shift of an atom drawn at random, with the hole, in eV", "methods_and_checks": ["Plane-wave PAW DFT in VASP 6.6.1, with the potentials In_d, Ga_d_GW, Zn, O and H, at 450 eV, in a periodic amorphous cell of about 72 metal atoms, made self-consistent at the one k-point (¼, ¼, ¼). Each run begins with a rough one in PBEsol, which in a charged cell gives a BRMIX warning, as it starts from neutral atoms. Every run is a single point at a structure that r²SCAN relaxed in our DFT code, in a cell that a learned potential had quenched. r²SCAN and LAK are meta-GGAs, and HSE06 is a screened hybrid. A shift is a core electron's binding energy, as XPS sees it, less its element's mean in the perfect cell. An initial-state shift has no hole, and is that of the depth of r²SCAN's 1s level, for the metals too. A shift with the hole comes from the cost in total energy of taking an electron from one atom's O 1s, In 3d, Ga 2p or Zn 2p shell and out of the cell, while the valence electrons relax, without spin, and the atoms and the other core electrons are held. That cost less the 1s level's depth is set against its mean over eight O, or two atoms of that metal, drawn at random from the perfect cell, and the difference is added to the initial-state shift. So a cell's drawn atoms of one element have the same mean shift in every method, and the methods' agreement on the metals is partly by construction. The crystals were relaxed in r²SCAN in VASP, and then run likewise. In, Ga and Zn count as bonded to O within 2.65, 2.35 and 2.5 Å, and to H within 2.45, 2.2 and 2.25, and H to O within 1.3. An initial-state shift can have the wrong sign beside a defect: in our first 450 or so defects, r²SCAN's hole added 0.4 to 1.0 eV at a hydroxyl, and took 0.3 to 1.0 eV from a metal with trapped electrons, 0.2 ± 0.1 from a hydride's metal and 0.1 ± 0.2 from an O beside a vacancy. Beside a charged defect that was alone, with no free carriers, the shifts would be roughly 0.2 eV higher for each positive charge and lower for each negative one, which can be 100% of them, and that isn't added. The few drawn atoms leave the zero of the shifts with a hole unsure by about 0.04 eV, or 8% of a shift of 0.5 eV. In five defects' cells, a cutoff of 600 eV or four k-points moved r²SCAN's shifts by at most 0.01 eV, or 2% of their mean size. Between gases, such shifts were within about 5% of those of PySCF with all electrons, though each metal had only two or three gases. No larger cell was tried, and no second code has repeated a film. Against hydroxyls' measured O 1s shifts in eight crystalline hydroxides and oxyhydroxides, r²SCAN's were 14% (0.16 eV) off on average, mostly too small, which passes our bar of 25%. LAK's and HSE06's were 12% off. In amorphous InGaZnO₄, ZnGa₂O₄ and ZnAl₂O₄, seven separations of O 1s from a metal's line, less the same in that metal's own oxide, were 92% (0.23 eV) off in r²SCAN, which misses that bar, though the sources themselves scatter by 0.1 to 0.3 eV. The shifts of metal–metal bonds in GaSe and InSe had the right sign and were 33% too small, but are too few for a test. No shift at a vacancy or a hydride was checked."], "members": [{"member": "cell 1, In 3 (5 O)", "r²SCAN": 0.12, "LAK": 0.11, "HSE06": 0.13}, {"member": "cell 1, In 6 (5 O)", "r²SCAN": 0.01, "LAK": 0.02, "HSE06": -0.01}, {"member": "cell 2, In 11 (6 O)", "r²SCAN": -0.29, "LAK": -0.29, "HSE06": -0.28}, {"member": "cell 2, In 9 (6 O)", "r²SCAN": -0.45, "LAK": -0.46, "HSE06": -0.46}, {"member": "cell 3, In 6 (5 O)", "r²SCAN": -0.03, "LAK": -0.01, "HSE06": -0.02}, {"member": "cell 3, In 8 (5 O)", "r²SCAN": -0.43, "LAK": -0.45, "HSE06": -0.43}, {"member": "cell 4, In 1 (6 O)", "r²SCAN": 0.39, "LAK": 0.42, "HSE06": 0.41}, {"member": "cell 4, In 11 (6 O)", "r²SCAN": -0.08, "LAK": -0.1, "HSE06": -0.09}, {"member": "cell 5, In 0 (6 O)", "r²SCAN": 0.12, "LAK": 0.13, "HSE06": 0.15}, {"member": "cell 5, In 3 (7 O)", "r²SCAN": -0.5, "LAK": -0.5, "HSE06": -0.52}, {"member": "cell 6, In 0 (4 O)", "r²SCAN": 0.23, "LAK": 0.21, "HSE06": 0.25}, {"member": "cell 6, In 9 (6 O)", "r²SCAN": -0.36, "LAK": -0.34, "HSE06": -0.39}, {"member": "cell 7, In 1 (6 O)", "r²SCAN": 0.1, "LAK": 0.1, "HSE06": 0.08}, {"member": "cell 7, In 4 (5 O)", "r²SCAN": 0.64, "LAK": 0.64, "HSE06": 0.67}, {"member": "cell 8, In 10 (5 O)", "r²SCAN": -0.38, "LAK": -0.38, "HSE06": -0.37}, {"member": "cell 8, In 4 (6 O)", "r²SCAN": -0.23, "LAK": -0.23, "HSE06": -0.24}], "agreement": {"margin": 0.05, "all methods": {"on_each_member's_sign": {"agree": 14, "disagree": 0, "too_close_to_tell": 2}, "on_each_pair's_order": {"agree": 107, "disagree": 0, "too_close_to_tell": 13}}, "LAK against r²SCAN": {"on_each_member's_sign": {"agree": 14, "disagree": 0, "too_close_to_tell": 2}, "on_each_pair's_order": {"agree": 109, "disagree": 0, "too_close_to_tell": 11}, "mean_difference": 0.000625, "mean_absolute_difference_as_percent_of_the_mean_size": 3.9, "mean_absolute_difference_in_changes_between_members_as_percent_of_their_mean_size": 4.4}, "HSE06 against r²SCAN": {"on_each_member's_sign": {"agree": 14, "disagree": 0, "too_close_to_tell": 2}, "on_each_pair's_order": {"agree": 109, "disagree": 0, "too_close_to_tell": 11}, "mean_difference": 0.00125, "mean_absolute_difference_as_percent_of_the_mean_size": 6.0, "mean_absolute_difference_in_changes_between_members_as_percent_of_their_mean_size": 5.8}}}, {"quantity": "the O 1s shift of an atom drawn at random, with the hole, in eV", "methods_and_checks": ["Plane-wave PAW DFT in VASP 6.6.1, with the potentials In_d, Ga_d_GW, Zn, O and H, at 450 eV, in a periodic amorphous cell of about 72 metal atoms, made self-consistent at the one k-point (¼, ¼, ¼). Each run begins with a rough one in PBEsol, which in a charged cell gives a BRMIX warning, as it starts from neutral atoms. Every run is a single point at a structure that r²SCAN relaxed in our DFT code, in a cell that a learned potential had quenched. r²SCAN and LAK are meta-GGAs, and HSE06 is a screened hybrid. A shift is a core electron's binding energy, as XPS sees it, less its element's mean in the perfect cell. An initial-state shift has no hole, and is that of the depth of r²SCAN's 1s level, for the metals too. A shift with the hole comes from the cost in total energy of taking an electron from one atom's O 1s, In 3d, Ga 2p or Zn 2p shell and out of the cell, while the valence electrons relax, without spin, and the atoms and the other core electrons are held. That cost less the 1s level's depth is set against its mean over eight O, or two atoms of that metal, drawn at random from the perfect cell, and the difference is added to the initial-state shift. So a cell's drawn atoms of one element have the same mean shift in every method, and the methods' agreement on the metals is partly by construction. The crystals were relaxed in r²SCAN in VASP, and then run likewise. In, Ga and Zn count as bonded to O within 2.65, 2.35 and 2.5 Å, and to H within 2.45, 2.2 and 2.25, and H to O within 1.3. An initial-state shift can have the wrong sign beside a defect: in our first 450 or so defects, r²SCAN's hole added 0.4 to 1.0 eV at a hydroxyl, and took 0.3 to 1.0 eV from a metal with trapped electrons, 0.2 ± 0.1 from a hydride's metal and 0.1 ± 0.2 from an O beside a vacancy. Beside a charged defect that was alone, with no free carriers, the shifts would be roughly 0.2 eV higher for each positive charge and lower for each negative one, which can be 100% of them, and that isn't added. The few drawn atoms leave the zero of the shifts with a hole unsure by about 0.04 eV, or 8% of a shift of 0.5 eV. In five defects' cells, a cutoff of 600 eV or four k-points moved r²SCAN's shifts by at most 0.01 eV, or 2% of their mean size. Between gases, such shifts were within about 5% of those of PySCF with all electrons, though each metal had only two or three gases. No larger cell was tried, and no second code has repeated a film. Against hydroxyls' measured O 1s shifts in eight crystalline hydroxides and oxyhydroxides, r²SCAN's were 14% (0.16 eV) off on average, mostly too small, which passes our bar of 25%. LAK's and HSE06's were 12% off. In amorphous InGaZnO₄, ZnGa₂O₄ and ZnAl₂O₄, seven separations of O 1s from a metal's line, less the same in that metal's own oxide, were 92% (0.23 eV) off in r²SCAN, which misses that bar, though the sources themselves scatter by 0.1 to 0.3 eV. The shifts of metal–metal bonds in GaSe and InSe had the right sign and were 33% too small, but are too few for a test. No shift at a vacancy or a hydride was checked."], "members": [{"member": "cell 1, O 100 (Ga3)", "r²SCAN": 0.98, "LAK": 1.0, "HSE06": 1.0}, {"member": "cell 1, O 126 (Ga2Zn)", "r²SCAN": -0.25, "LAK": -0.25, "HSE06": -0.28}, {"member": "cell 1, O 133 (Ga2Zn)", "r²SCAN": 0.51, "LAK": 0.51, "HSE06": 0.51}, {"member": "cell 1, O 134 (InGa2)", "r²SCAN": 0.06, "LAK": 0.06, "HSE06": 0.05}, {"member": "cell 1, O 143 (In2Ga)", "r²SCAN": -0.03, "LAK": -0.03, "HSE06": -0.02}, {"member": "cell 1, O 160 (Ga3)", "r²SCAN": -0.27, "LAK": -0.3, "HSE06": -0.3}, {"member": "cell 1, O 165 (Ga3Zn)", "r²SCAN": 1.09, "LAK": 1.09, "HSE06": 1.12}, {"member": "cell 1, O 82 (Ga2Zn)", "r²SCAN": 0.42, "LAK": 0.41, "HSE06": 0.4}, {"member": "cell 2, O 127 (Ga3)", "r²SCAN": 0.19, "LAK": 0.18, "HSE06": 0.19}, {"member": "cell 2, O 136 (Ga3)", "r²SCAN": -0.18, "LAK": -0.17, "HSE06": -0.21}, {"member": "cell 2, O 159 (Ga3)", "r²SCAN": -0.4, "LAK": -0.43, "HSE06": -0.41}, {"member": "cell 2, O 164 (Ga3)", "r²SCAN": 0.12, "LAK": 0.13, "HSE06": 0.12}, {"member": "cell 2, O 165 (InGa2)", "r²SCAN": -0.19, "LAK": -0.18, "HSE06": -0.19}, {"member": "cell 2, O 166 (Ga3)", "r²SCAN": 0.46, "LAK": 0.46, "HSE06": 0.47}, {"member": "cell 2, O 170 (Ga4)", "r²SCAN": 0.25, "LAK": 0.23, "HSE06": 0.25}, {"member": "cell 2, O 87 (InGa2)", "r²SCAN": 0.29, "LAK": 0.3, "HSE06": 0.31}, {"member": "cell 3, O 112 (InGa2)", "r²SCAN": -0.37, "LAK": -0.36, "HSE06": -0.37}, {"member": "cell 3, O 116 (Ga3)", "r²SCAN": -0.41, "LAK": -0.41, "HSE06": -0.41}, {"member": "cell 3, O 124 (InGa2Zn)", "r²SCAN": 0.46, "LAK": 0.47, "HSE06": 0.48}, {"member": "cell 3, O 160 (Ga2Zn)", "r²SCAN": 0.17, "LAK": 0.16, "HSE06": 0.18}, {"member": "cell 3, O 172 (InGa2)", "r²SCAN": -0.36, "LAK": -0.36, "HSE06": -0.37}, {"member": "cell 3, O 173 (Ga3)", "r²SCAN": -0.02, "LAK": 0.0, "HSE06": -0.01}, {"member": "cell 3, O 74 (InGaZn)", "r²SCAN": -0.49, "LAK": -0.5, "HSE06": -0.51}, {"member": "cell 3, O 87 (InGaZn2)", "r²SCAN": -0.52, "LAK": -0.54, "HSE06": -0.53}, {"member": "cell 4, O 114 (InGaZn)", "r²SCAN": -0.1, "LAK": -0.09, "HSE06": -0.08}, {"member": "cell 4, O 129 (Ga2Zn)", "r²SCAN": -0.16, "LAK": -0.15, "HSE06": -0.16}, {"member": "cell 4, O 130 (InGaZn)", "r²SCAN": -0.99, "LAK": -1.02, "HSE06": -1.01}, {"member": "cell 4, O 142 (InGaZn)", "r²SCAN": -0.53, "LAK": -0.52, "HSE06": -0.54}, {"member": "cell 4, O 143 (InGa2)", "r²SCAN": 0.06, "LAK": 0.08, "HSE06": 0.08}, {"member": "cell 4, O 148 (Ga2Zn)", "r²SCAN": -0.32, "LAK": -0.31, "HSE06": -0.33}, {"member": "cell 4, O 75 (Ga3)", "r²SCAN": 0.15, "LAK": 0.15, "HSE06": 0.17}, {"member": "cell 4, O 86 (InZn3)", "r²SCAN": -0.43, "LAK": -0.46, "HSE06": -0.45}, {"member": "cell 5, O 108 (Ga2Zn)", "r²SCAN": 0.34, "LAK": 0.36, "HSE06": 0.36}, {"member": "cell 5, O 114 (InGa2)", "r²SCAN": -0.76, "LAK": -0.75, "HSE06": -0.78}, {"member": "cell 5, O 117 (In2Zn)", "r²SCAN": -0.51, "LAK": -0.53, "HSE06": -0.51}, {"member": "cell 5, O 144 (GaZn2)", "r²SCAN": -0.36, "LAK": -0.37, "HSE06": -0.41}, {"member": "cell 5, O 171 (InGa2Zn)", "r²SCAN": -0.54, "LAK": -0.56, "HSE06": -0.57}, {"member": "cell 5, O 73 (InGa2Zn)", "r²SCAN": 0.93, "LAK": 0.92, "HSE06": 0.98}, {"member": "cell 5, O 82 (InGa3)", "r²SCAN": 0.56, "LAK": 0.56, "HSE06": 0.58}, {"member": "cell 5, O 93 (InGa2)", "r²SCAN": 0.27, "LAK": 0.3, "HSE06": 0.29}, {"member": "cell 6, O 115 (Ga2)", "r²SCAN": -0.17, "LAK": -0.14, "HSE06": -0.17}, {"member": "cell 6, O 117 (Ga3)", "r²SCAN": -0.46, "LAK": -0.47, "HSE06": -0.48}, {"member": "cell 6, O 142 (InGa2)", "r²SCAN": -0.09, "LAK": -0.07, "HSE06": -0.08}, {"member": "cell 6, O 145 (Ga3)", "r²SCAN": -0.15, "LAK": -0.18, "HSE06": -0.15}, {"member": "cell 6, O 163 (Ga2Zn)", "r²SCAN": -0.3, "LAK": -0.33, "HSE06": -0.32}, {"member": "cell 6, O 74 (Ga2Zn)", "r²SCAN": -0.25, "LAK": -0.28, "HSE06": -0.27}, {"member": "cell 6, O 91 (InGa2)", "r²SCAN": 0.73, "LAK": 0.76, "HSE06": 0.79}, {"member": "cell 6, O 92 (Ga2Zn)", "r²SCAN": -0.3, "LAK": -0.3, "HSE06": -0.3}, {"member": "cell 7, O 101 (Ga2Zn)", "r²SCAN": 0.15, "LAK": 0.16, "HSE06": 0.16}, {"member": "cell 7, O 122 (InGa2)", "r²SCAN": -0.27, "LAK": -0.26, "HSE06": -0.28}, {"member": "cell 7, O 127 (Ga3)", "r²SCAN": 0.78, "LAK": 0.78, "HSE06": 0.8}, {"member": "cell 7, O 137 (In2Ga)", "r²SCAN": 0.03, "LAK": 0.05, "HSE06": 0.05}, {"member": "cell 7, O 150 (Ga3Zn)", "r²SCAN": -0.67, "LAK": -0.69, "HSE06": -0.71}, {"member": "cell 7, O 165 (InGa2)", "r²SCAN": -0.27, "LAK": -0.28, "HSE06": -0.28}, {"member": "cell 7, O 78 (InGa2)", "r²SCAN": -0.34, "LAK": -0.34, "HSE06": -0.34}, {"member": "cell 7, O 80 (In2GaZn)", "r²SCAN": 0.41, "LAK": 0.4, "HSE06": 0.42}, {"member": "cell 8, O 106 (InGa2)", "r²SCAN": -0.27, "LAK": -0.26, "HSE06": -0.28}, {"member": "cell 8, O 137 (GaZn3)", "r²SCAN": 0.03, "LAK": 0.02, "HSE06": 0.01}, {"member": "cell 8, O 159 (Ga2Zn)", "r²SCAN": -0.24, "LAK": -0.25, "HSE06": -0.24}, {"member": "cell 8, O 85 (In2Ga2)", "r²SCAN": -0.29, "LAK": -0.31, "HSE06": -0.29}, {"member": "cell 8, O 87 (Ga3Zn)", "r²SCAN": 0.2, "LAK": 0.21, "HSE06": 0.21}, {"member": "cell 8, O 92 (Ga2Zn2)", "r²SCAN": -0.39, "LAK": -0.41, "HSE06": -0.41}, {"member": "cell 8, O 94 (Ga3)", "r²SCAN": 0.15, "LAK": 0.16, "HSE06": 0.16}, {"member": "cell 8, O 98 (InGa2)", "r²SCAN": -0.15, "LAK": -0.14, "HSE06": -0.13}], "agreement": {"margin": 0.05, "all methods": {"on_each_member's_sign": {"agree": 59, "disagree": 0, "too_close_to_tell": 5}, "on_each_pair's_order": {"agree": 1836, "disagree": 0, "too_close_to_tell": 180}}, "LAK against r²SCAN": {"on_each_member's_sign": {"agree": 60, "disagree": 0, "too_close_to_tell": 4}, "on_each_pair's_order": {"agree": 1841, "disagree": 0, "too_close_to_tell": 175}, "mean_difference": -0.00125, "mean_absolute_difference_as_percent_of_the_mean_size": 3.7, "mean_absolute_difference_in_changes_between_members_as_percent_of_their_mean_size": 3.9}, "HSE06 against r²SCAN": {"on_each_member's_sign": {"agree": 59, "disagree": 0, "too_close_to_tell": 5}, "on_each_pair's_order": {"agree": 1849, "disagree": 0, "too_close_to_tell": 167}, "mean_difference": -0.000469, "mean_absolute_difference_as_percent_of_the_mean_size": 4.3, "mean_absolute_difference_in_changes_between_members_as_percent_of_their_mean_size": 4.6}}}, {"quantity": "the Zn 2p shift of an atom drawn at random, with the hole, in eV", "methods_and_checks": ["Plane-wave PAW DFT in VASP 6.6.1, with the potentials In_d, Ga_d_GW, Zn, O and H, at 450 eV, in a periodic amorphous cell of about 72 metal atoms, made self-consistent at the one k-point (¼, ¼, ¼). Each run begins with a rough one in PBEsol, which in a charged cell gives a BRMIX warning, as it starts from neutral atoms. Every run is a single point at a structure that r²SCAN relaxed in our DFT code, in a cell that a learned potential had quenched. r²SCAN and LAK are meta-GGAs, and HSE06 is a screened hybrid. A shift is a core electron's binding energy, as XPS sees it, less its element's mean in the perfect cell. An initial-state shift has no hole, and is that of the depth of r²SCAN's 1s level, for the metals too. A shift with the hole comes from the cost in total energy of taking an electron from one atom's O 1s, In 3d, Ga 2p or Zn 2p shell and out of the cell, while the valence electrons relax, without spin, and the atoms and the other core electrons are held. That cost less the 1s level's depth is set against its mean over eight O, or two atoms of that metal, drawn at random from the perfect cell, and the difference is added to the initial-state shift. So a cell's drawn atoms of one element have the same mean shift in every method, and the methods' agreement on the metals is partly by construction. The crystals were relaxed in r²SCAN in VASP, and then run likewise. In, Ga and Zn count as bonded to O within 2.65, 2.35 and 2.5 Å, and to H within 2.45, 2.2 and 2.25, and H to O within 1.3. An initial-state shift can have the wrong sign beside a defect: in our first 450 or so defects, r²SCAN's hole added 0.4 to 1.0 eV at a hydroxyl, and took 0.3 to 1.0 eV from a metal with trapped electrons, 0.2 ± 0.1 from a hydride's metal and 0.1 ± 0.2 from an O beside a vacancy. Beside a charged defect that was alone, with no free carriers, the shifts would be roughly 0.2 eV higher for each positive charge and lower for each negative one, which can be 100% of them, and that isn't added. The few drawn atoms leave the zero of the shifts with a hole unsure by about 0.04 eV, or 8% of a shift of 0.5 eV. In five defects' cells, a cutoff of 600 eV or four k-points moved r²SCAN's shifts by at most 0.01 eV, or 2% of their mean size. Between gases, such shifts were within about 5% of those of PySCF with all electrons, though each metal had only two or three gases. No larger cell was tried, and no second code has repeated a film. Against hydroxyls' measured O 1s shifts in eight crystalline hydroxides and oxyhydroxides, r²SCAN's were 14% (0.16 eV) off on average, mostly too small, which passes our bar of 25%. LAK's and HSE06's were 12% off. In amorphous InGaZnO₄, ZnGa₂O₄ and ZnAl₂O₄, seven separations of O 1s from a metal's line, less the same in that metal's own oxide, were 92% (0.23 eV) off in r²SCAN, which misses that bar, though the sources themselves scatter by 0.1 to 0.3 eV. The shifts of metal–metal bonds in GaSe and InSe had the right sign and were 33% too small, but are too few for a test. No shift at a vacancy or a hydride was checked."], "members": [{"member": "cell 1, Zn 65 (4 O)", "r²SCAN": 0.45, "LAK": 0.45, "HSE06": 0.44}, {"member": "cell 1, Zn 69 (5 O)", "r²SCAN": 0.65, "LAK": 0.65, "HSE06": 0.66}, {"member": "cell 2, Zn 62 (5 O)", "r²SCAN": 0.09, "LAK": 0.11, "HSE06": 0.08}, {"member": "cell 2, Zn 66 (4 O)", "r²SCAN": 0.01, "LAK": 0.0, "HSE06": 0.03}, {"member": "cell 3, Zn 66 (5 O)", "r²SCAN": 0.08, "LAK": 0.12, "HSE06": 0.08}, {"member": "cell 3, Zn 69 (4 O)", "r²SCAN": -0.1, "LAK": -0.13, "HSE06": -0.1}, {"member": "cell 4, Zn 64 (4 O)", "r²SCAN": -0.1, "LAK": -0.1, "HSE06": -0.1}, {"member": "cell 4, Zn 71 (4 O)", "r²SCAN": -0.29, "LAK": -0.29, "HSE06": -0.3}, {"member": "cell 5, Zn 61 (5 O)", "r²SCAN": -0.63, "LAK": -0.64, "HSE06": -0.62}, {"member": "cell 5, Zn 66 (5 O)", "r²SCAN": -0.43, "LAK": -0.42, "HSE06": -0.43}, {"member": "cell 6, Zn 64 (5 O)", "r²SCAN": -0.09, "LAK": -0.06, "HSE06": -0.09}, {"member": "cell 6, Zn 65 (4 O)", "r²SCAN": -0.08, "LAK": -0.1, "HSE06": -0.07}, {"member": "cell 7, Zn 66 (4 O)", "r²SCAN": 0.21, "LAK": 0.18, "HSE06": 0.21}, {"member": "cell 7, Zn 69 (4 O)", "r²SCAN": 0.29, "LAK": 0.32, "HSE06": 0.28}, {"member": "cell 8, Zn 64 (5 O)", "r²SCAN": -0.47, "LAK": -0.46, "HSE06": -0.48}, {"member": "cell 8, Zn 66 (4 O)", "r²SCAN": -0.25, "LAK": -0.26, "HSE06": -0.25}], "agreement": {"margin": 0.05, "all methods": {"on_each_member's_sign": {"agree": 15, "disagree": 0, "too_close_to_tell": 1}, "on_each_pair's_order": {"agree": 109, "disagree": 0, "too_close_to_tell": 11}}, "LAK against r²SCAN": {"on_each_member's_sign": {"agree": 15, "disagree": 0, "too_close_to_tell": 1}, "on_each_pair's_order": {"agree": 111, "disagree": 0, "too_close_to_tell": 9}, "mean_difference": 0.00187, "mean_absolute_difference_as_percent_of_the_mean_size": 5.9, "mean_absolute_difference_in_changes_between_members_as_percent_of_their_mean_size": 6.1}, "HSE06 against r²SCAN": {"on_each_member's_sign": {"agree": 15, "disagree": 0, "too_close_to_tell": 1}, "on_each_pair's_order": {"agree": 109, "disagree": 0, "too_close_to_tell": 11}, "mean_difference": 0.0, "mean_absolute_difference_as_percent_of_the_mean_size": 2.4, "mean_absolute_difference_in_changes_between_members_as_percent_of_their_mean_size": 2.5}}}]}